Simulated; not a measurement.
{"formula": "Ge4Se3S", "space_group": "P-1", "property": "point defect", "of": {"defect": "Cr on Ge's site", "site": ["Ge", "2i", 0.2415, 0.6162, 0.6207]}, "method": {"name": "r²SCAN+rVV10 supercell at one k-point, searched from several starting structures in PBEsol, corrected for its size, and set against HSE06's band edges, with the energies of the states that are stable or nearly so from a larger supercell of 144 atoms", "program": "VASP 6.6.1, with our DFT code for the band edges and the permittivity, and pydefect 0.10.1 for the correction", "known_error": "Twenty-nine levels of Ti to Cu, nearly all in tetrahedral semiconductors, were 0.2 eV from measured ones on average, but both in gaps of over 3.5 eV were 0.8 too high; formation energies were 0.5 eV off for Schottky and Frenkel pairs, nearly all in halides, and a like calculation of neutral oxygen vacancies was 0.8 eV off; those tests had no larger supercell. This method failed a later check on 3d metals on a host atom's site, though it would have passed without the cases in Ge. It missed 8 of 35 measured levels, and we allowed at most a fifth. With each missed one put at a band edge, it was off by 19% of the gap on average, and a guess of mid-gap by 23%. That leaves out 10 more, which it hadn't been run for. Of the 19 in hosts other than Ge it missed 1, and was off by 10%, against that guess's 24%."}, "notes": ["Where Cr has a partly filled d or f shell, its levels are less sure, since r²SCAN misplaces such a shell.", "The remaining notes are on the crystal's structure and ground state.", "The gap in r²SCAN+rVV10 is typically 20 to 30% too narrow, by our tests."], "caution": "Some of these results are doubtful; see the notes after them.", "structure": {"cell": {"a": 5.877, "b": 5.877, "c": 11.481, "alpha": 101.78, "beta": 102.24, "gamma": 100.62}, "sites": [["Ge", "2i", 0.1279, 0.2457, 0.1247], ["Ge", "2i", 0.2415, 0.6162, 0.6207], ["Ge", "2i", 0.244, 0.8698, 0.3799], ["Ge", "2i", 0.3624, 0.255, 0.8678], ["Se", "2i", 0.2074, 0.6968, 0.1511], ["Se", "2i", 0.2975, 0.8065, 0.8499], ["Se", "2i", 0.3034, 0.2988, 0.3547], ["S", "2i", 0.1889, 0.2113, 0.6501]], "relaxed_in": "r²SCAN+rVV10", "starting_structure": "an ordered model of a disordered alloy, made by putting other elements into a structure from the Materials Project or the Crystallography Open Database and relaxing it with the learned potential PET-OMat"}, "values": {"host_band_gap_eV": 1.45, "stable_charges": [1, 0, -1], "transition_levels": [{"charges": "+1/0", "above_valence_band_eV": 0.24, "below_conduction_band_eV": 1.21}, {"charges": "0/-1", "above_valence_band_eV": 1.14, "below_conduction_band_eV": 0.31}], "formation_energy_with_fermi_level_at_valence_band_top_eV": {"+1": 1.13, "0": 1.37, "-1": 2.51, "-2": 4.12}, "formation_energy_with_fermi_level_in_mid_gap_eV": 1.37, "growth_for_these_energies": {"favours_the_defect": "most", "chemical_potentials_from_elements_at_0_K_eV": {"Cr": -1.75, "Ge": 0.0}, "in_equilibrium_with": ["the phases into which the crystal would decompose, in its place", "elemental Ge", "solid GeS₂ from the Materials Project", "solid Cr₂S₃ from the Materials Project"]}, "unpaired_electrons": {"+1": 3, "0": 4, "-1": 5}, "capture_of_a_carrier": {"charge_before": -1, "captures": "hole", "zero_phonon_line_eV": 1.14, "relaxation_energy_eV": 0.17, "mean_phonon_energy_meV": 19, "huang_rhys_factor": 9.4, "classical_barrier_to_nonradiative_capture_eV": 1.34, "emission_peak_if_radiative_eV": 0.97, "emission_width_at_300_K_eV": 0.23}}, "ground_state": {"method": "r²SCAN+rVV10", "program": "our DFT code", "energy_above_hull_meV_per_atom": 31, "magnetic_order": "none"}, "notes_on_the_results": {"notes": ["Charges from +4 to −2 were calculated, in a supercell of 64 atoms whose images lie 11.8 Å apart. There, at one mean-value k-point, away from Γ, VASP relaxed 138 defect structures with PBEsol, and then, with r²SCAN+rVV10, the best at each charge that the defect held. A relaxation stops, often at its first step in the second functional, once it is predicted to gain under 4 meV more in the first or 8 meV in the second, and that gain is counted. One that runs out of steps may have up to 50 meV left. The size correction (after Kumagai and Oba) uses a static permittivity of 17 to 22 by axis. Each of three sites of Ge had its own search through the charges. The numbers here are for the site Ge2, on which the defect costs least in r²SCAN+rVV10, to within 0.05 eV, at a charge of 0. Of the four sites that Ge has, only three were calculated.", "Aligned by the mean electrostatic potential, HSE06's valence-band top lies 0.15 eV below r²SCAN+rVV10's, and its conduction-band bottom 0.21 eV above r²SCAN+rVV10's, whose gap is 1.10 eV with the supercell's settings. Unless it is said below, a deep level stays put while those edges move, so its depth changes by that edge's shift.", "With r²SCAN+rVV10, VASP also relaxed the states that are stable or nearly so in a larger supercell, of 144 atoms whose images lie 15.6 Å apart, and corrected them likewise. That changed their energies by −0.05 eV at +1, −0.04 eV at 0, −0.07 eV at −1 and −0.08 eV at −2. The results include those changes, while the structures, the relaxation that follows a capture and any other state's energy are the first cell's. Counting from the valence-band top, the first cell alone gave (+1/0) at 0.23 eV; (0/−1) at 1.18 eV.", "At a charge of +1, with three unpaired electrons and 86% of the atoms' spin on one Cr, it has 1 S at 2.37 Å and 3 Se at 2.51 to 2.60 Å, where Ge had 1 S at 2.44 Å and 2 Se at 2.57 Å, and lies 0.7 Å off the site, and one Se atom has moved 0.7 Å towards the defect's site. At a charge of 0, with four unpaired electrons and 92% of the atoms' spin on one Cr, it has 1 S at 2.42 Å and 3 Se at 2.54 to 2.64 Å, where Ge had 1 S at 2.44 Å and 2 Se at 2.57 Å, and lies 0.7 Å off the site. At a charge of −1, with five unpaired electrons and 87% of the atoms' spin on one Cr, it has 1 S at 2.45 Å, 3 Se at 2.62 to 2.66 Å and 1 Ge at 2.98 Å, where Ge had 1 S at 2.44 Å and 2 Se at 2.57 Å, and lies 0.7 Å off the site.", "These energies put the crystal 31 meV per atom above its competing phases of other formulas, so it is taken as level with them, which narrows the chemical potentials' range or fixes them.", "At a charge of −1 the defect can capture a hole from the valence-band top, which frees 1.14 eV. The atoms then move, by 2.7 amu^½ Å in mass-weighted distance, and give 0.17 eV to phonons, so the emission peaks at 0.97 eV. Of that relaxation, 0.05 eV is the correction for the cell's size, mostly for the ions' polarisation beyond it. The motion and its forces are only those within the cell. By the forces that set off that motion, the phonons' mean energy is 19 meV, and so the Huang–Rhys factor is 9.4. That makes the band 0.13 eV wide at half its height in the cold, and 0.23 eV at 300 K. The two states' parabolas cross 1.3 eV up, which is the classical barrier to capture without light. Any error in HSE06's gap passes into these energies. Stiff modes rule the phonons' mean energy, so the Huang–Rhys factor is a lower bound. This isn't the light of a transition within Cr's own d or f shells, which wasn't calculated. In our tests in GaN, this method's emission peaks were 0.15 to 0.9 eV too low.", "The levels on the other sites are only for information, and are from r²SCAN+rVV10's energies in the first supercell, counted from HSE06's valence-band top. On Ge1 it costs 0.29 eV more in mid-gap, and has (+1/0) at 0.28 eV; (0/−1) at 1.15 eV. On Ge3 it costs 0.08 eV more in mid-gap, and has (+1/0) at 0.18 eV; (0/−1) at 1.16 eV; (−1/−2) at 1.31 eV, though not all of that is settled.", "With the Fermi level at the valence-band top, the formation energy is 4.08 eV at a charge of +4 and 3.53 eV at +2. By these runs those charges are never stable, and in a larger cell the defect may not keep them.", "At a charge of −2, where it isn't stable, the last carriers may be the band's own, which only so small a cell holds near the defect. Only the nearest neighbours are listed, so longer bonds may be left out. An element's sites are numbered in the order in which the structure lists them.", "The functionals r²SCAN+rVV10, HSE06 and DD-RSH-CAM disagree on whether this defect can turn positive (a donor level) or negative (an acceptor level): in r²SCAN+rVV10 it is stable at a charge of +1, 0 and −1; in HSE06 at 0 and −1; in DD-RSH-CAM at 0. A level counts here however deep it is, and needn't dope the crystal. The one level that can be compared is (0/−1): r²SCAN+rVV10 and HSE06 put it 79% and 93% of the way up their gaps, and differ by 14% of the gap. These results aren't independent: each hybrid starts from r²SCAN+rVV10's structures and spins and tries no other charge, and r²SCAN+rVV10 takes HSE06's band edges."]}, "run_times": {"this_property": ["Our DFT code, r²SCAN single point (16 atoms, 32 k-points): 13 s on 4 vCPUs (AMD EPYC).", "Our DFT code, r²SCAN single point (16 atoms, 140 k-points): 18 s on 16 vCPUs (AMD EPYC).", "Our DFT code, r²SCAN single point with band energies, 3 runs (16 atoms): from 8 s (60 k-points, bands at 4 k-points) to 20 s (32 k-points, bands at 133 k-points) on 16 vCPUs (AMD EPYC), summing to 41 s.", "Our DFT code, r²SCAN single point with band energies (16 atoms, 32 k-points, bands at 15 k-points): 17 s on 4 vCPUs (AMD EPYC).", "Our DFT code, HSE06 single point with band energies (16 atoms, 60 k-points, bands at 9 k-points): 6.8 min on 32 vCPUs (AMD EPYC).", "Our DFT code, r²SCAN DFPT Γ-point phonons, permittivity and Born charges with their ground state (16 atoms, 84 k-points, 216-point k-mesh for the density and further k-points of its own for the field's response): 7.6 min on 16 vCPUs (AMD EPYC).", "pydefect, finite-size charge corrections, 139 runs: 1 to 4 s each on 4 vCPUs (AMD EPYC), summing to 6.0 min.", "Its runs, timed or not, include those on the perfect crystal, and any on an element, but not those behind its hull of competing phases."]}}